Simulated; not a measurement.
{"formula": "LaH2Br", "space_group": "R-3m", "property": "effective masses", "method": {"name": "r²SCAN+rVV10 without spin–orbit coupling or phonons, as the bare bands' conductivity masses, averaged over each edge's carriers at 300 K", "program": "The DFT code and BoltzTraP2 26.3.1", "known_error": "In our tests against HSE06 with spin–orbit coupling, r²SCAN's mean masses were 8% off for the electrons of 12 semiconductors and 13% off for the holes of nine, which were mostly too light."}, "notes": ["A carrier's mass is the harmonic mean over directions.", "The distance to the next band is the least at one k-point, among the states within 0.1 eV of the edge.", "Values are capped at 50 mₑ. A heavier mass is only rough, and the interpolation's noise can make it far too light.", "Coordinates of k are in the reciprocal axes of the conventional cell.", "The remaining notes are on the crystal's structure and ground state.", "The gap in r²SCAN+rVV10 is typically 20 to 30% too narrow, by our tests."], "structure": {"cell": {"a": 4.034, "c": 31.634}, "sites": [["La", "6c", 0, 0, 0.1118], ["H", "6c", 0, 0, 0.1882], ["H", "6c", 0, 0, 0.4526], ["Br", "6c", 0, 0, 0.2843]], "relaxed_in": "r²SCAN+rVV10", "starting_structure": "a calculated one, made by putting other elements into a structure from the Materials Project or the Crystallography Open Database and relaxing it with the learned potential PET-OMat"}, "values": {"electron_mass_mₑ": 2.6, "electron_masses_by_direction_mₑ": {"in the ab plane": 1.8, "along c": 16}, "electron_density_of_states_mass_mₑ": 6.1, "effective_density_of_conduction_states_at_300_K_per_cm3": 3.7e+20, "conduction_bottom_at": "near k = (0.31, 0.33, 1.22)", "distance_to_the_next_conduction_band_eV": 0.78, "hole_mass_mₑ": 0.59, "hole_masses_by_direction_mₑ": {"in the ab plane": 0.39, "along c": "over 50"}, "hole_density_of_states_mass_mₑ": 1.3, "effective_density_of_valence_states_at_300_K_per_cm3": 3.8e+19, "valence_top_at": "zone-boundary point k = (0, 0, 1.5)", "distance_to_the_next_valence_band_eV": 1.07}, "ground_state": {"method": "r²SCAN+rVV10", "program": "dft", "energy_above_hull_meV_per_atom": 0, "magnetic_order": "none"}, "notes_on_the_results": {"notes": ["Holes, whose edge lies at the zone-boundary point k = (0, 0, 1.5): 0.39 mₑ in the ab plane and 2200 along c, with a harmonic mean of 0.59. Their density-of-states mass, with all bands and valleys, is 1.32 mₑ. At the edge's own wavevector, the next band lies 1.12 eV lower. Among the states within 0.1 eV of the edge, that vertical distance falls to about 1.07 eV."]}, "run_times": {"this_property": ["r²SCAN+rVV10 single point with band energies, 2 runs (8 atoms, 100 k-points): 6 s (bands at 1 k-point) and 7 s (bands at 49 k-points) on 4 vCPUs (Intel Xeon).", "r²SCAN+rVV10 single point with band energies, 4 runs (8 atoms, 100 k-points): from 5 s (bands at 320 k-points) to 15 s (bands at 176 k-points) on 16 vCPUs, summing to 42 s.", "BoltzTraP2, band interpolation and Boltzmann transport (8 atoms, 2 bands, 394 irreducible k-points): 4 s on 4 vCPUs (AMD EPYC).", "Together these used 12 vCPU-minutes."]}}